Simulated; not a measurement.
{"formula": "Mg2GeSiN4", "space_group": "Pmn2_1", "property": "point defect", "of": {"defect": "Al on Mg's site"}, "method": {"name": "HSE06 supercell at one k-point, with the atoms held where r²SCAN left them after a search in PBEsol, and corrected for its size", "program": "VASP 6.6.1, with our DFT code for the band gap and the permittivities, and pydefect 0.10.1 for the correction", "known_error": "Twenty donors' levels were 0.13 eV from measured ones on average, but the eight deeper than 0.1 eV were 0.3 off and the worst 1.2."}, "notes": ["Charges from +1 to −1 were calculated, in a supercell of 64 atoms whose images lie 9.8 Å apart. There, at one mean-value k-point, away from Γ, VASP relaxed twelve defect structures with PBEsol, and then, with r²SCAN, the best at each charge that the defect held. A relaxation stops, often at its first step in the second functional, once it is predicted to gain under 4 meV more in the first or 8 meV in the second, and that gain is counted. One that runs out of steps may have up to 50 meV left. The size correction (after Kumagai and Oba) uses a static permittivity of 7.2 to 9.1 by axis.", "Only the nearest neighbours are listed, so longer bonds may be left out.", "The remaining notes are on the crystal's structure and ground state.", "The gap in r²SCAN is typically 20 to 30% too narrow, by our tests."], "caution": "Some of these results are doubtful; see the notes after them.", "values": {"host_band_gap_eV": 3.97, "stable_charges": null, "transition_levels": [{"charges": "+1/-1", "above_valence_band_eV": null, "below_conduction_band_eV": null}]}, "structure": {"cell": {"a": 6.137, "b": 5.701, "c": 5.083}, "sites": [["Mg", "4b", 0.2497, 0.1688, 0], ["Ge", "2a", 0, 0.3494, 0.4904], ["Si", "2a", 0, 0.657, 0.99], ["N", "2a", 0, 0.377, 0.1261], ["N", "2a", 0, 0.6393, 0.6487], ["N", "4b", 0.2395, 0.8121, 0.0858]], "relaxed_in": "r²SCAN", "starting_structure": "a calculated one from the Alexandria database"}, "ground_state": {"method": "r²SCAN", "program": "our DFT code", "energy_above_hull_meV_per_atom": 55, "magnetic_order": "none"}, "notes_on_the_results": {"notes": ["VASP then ran HSE06 on three of the defect's structures and on the perfect cell, with the atoms held. Those are the states that were stable in r²SCAN or might become so, and the hybrid hasn't tested any other charge. The valence-band top is the perfect cell's highest level, moved by r²SCAN's step from its k-point to the true top, and the gap of 4.0 eV is HSE06's by our DFT code.", "As the Fermi level rises through the gap, the defect's charge seems to go from +1 to −1. (+1/−1) isn't settled: at a charge of 0, the study in r²SCAN, with self-interaction taken out, traps its electron, and the hybrid binds it less than that study does, and by under 0.6 eV if at all, on a structure from that study. Whatever that state's energy, the charges +1 and −1 cross 3.60 eV above the valence-band top and 0.37 eV below the conduction-band bottom, so the donor level is at least that deep. The charge of −1 may not be stable at all, since the state at a charge of 0 may lie lower.", "Counting from the valence-band top, the study from r²SCAN's energies, in the same gap, has (+1/0) at 3.60 eV; (0/−1) at 3.61 eV. That study's energy at a charge of 0 isn't plain r²SCAN's, whose self-interaction tends to spread a carrier. The trapped electron's energy is taken from its orbital, as calculated in the same structure without that carrier. Not all of that study's levels are settled.", "At a charge of +1, it has 4 N at 1.89 to 1.95 Å, where Mg had 4 N at 2.03 to 2.11 Å. At a charge of −1, it has 4 N at 1.81 to 1.94 Å, where Mg had 4 N at 2.03 to 2.11 Å, and one N atom has moved 1.2 Å off its site.", "With self-interaction taken out, the study in r²SCAN traps an electron 0.37 eV from the conduction-band bottom, at a charge of 0. Methods can differ by half an eV or more on such a carrier, even on one structure.", "These further numbers aren't settled. A state at a charge of 0 isn't counted, since a carrier is bound less than in r²SCAN with its self-interaction taken out. If it is counted, then by HSE06's own states, at +1, 0 and −1, (+1/0) lies 0.08 eV inside the conduction band.", "HSE06 often makes so wide a gap too narrow, by a few tenths of an eV or, in the widest, by over 2 eV, so levels may lie further from one edge or both than is given, and one just inside the true gap may be missed."]}, "run_times": {"this_property": ["Our DFT code, r²SCAN single point (16 atoms, 54 k-points): 10 s on 4 vCPUs (Intel Xeon 6975P-C).", "Our DFT code, HSE06 single point (16 atoms, 36 k-points): 36 s on 16 vCPUs (Intel Xeon).", "Our DFT code, r²SCAN single point with band energies (16 atoms, 108 k-points, bands at 4 k-points): 10 s on 4 vCPUs (AMD EPYC 9R45).", "Our DFT code, r²SCAN DFPT Γ-point phonons, permittivity and Born charges with their ground state (16 atoms, 54 k-points, further k-points of its own for the field's response): 78 s on 4 vCPUs (AMD EPYC 9R45).", "pydefect, finite-size charge corrections, 20 runs: 2 to 3 s each on 4 vCPUs, summing to 51 s.", "Its runs, timed or not, include those on the perfect crystal, and the semilocal search for the defect's structures."]}}